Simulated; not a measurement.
{"material": "amorphous Sn₆₂In₂₇Al₁₁ oxide", "nominal_atomic_percent": {"Al": 3.91, "In": 9.61, "O": 64.41, "Sn": 22.06}, "how_its_cells_were_made": "The learned potential PET-MAD-S 1.6 cooled 6 melts of about 103 atoms (starting temperature 3300 to 3700 K) at 73 to 82 K/ps, with its pressure corrected to DFT's, to 45% of their starting temperature, and then to 300 K in a few ps. VASP, in r²SCAN+rVV10 without spin, then relaxed each glass's atoms and volume at 0 K. Springs kept the hot anions from pairing. So fast a quench leaves more disorder than a real glass has, and the composition may really crystallise or unmix.", "cells": 6, "density": {"method": "The volume that VASP's r²SCAN+rVV10 gave after the learned potential's quench.", "known_error": "It was 4% from the measured density (root mean square) in 45 oxide glasses and dense films.", "g_per_cm3": 6.36}, "thermal_conductivity": {"method": "Calculated by the harmonic theory of Allen and Feldman, in r²SCAN+rVV10 without spin, by our plane-wave PAW DFT code. That relaxed each cell's atoms again at its volume, to 0.003 eV/Å, and found its force constants by perturbation theory, at 500 eV and Γ. They were interpolated to 4×4×4 wavevectors, with the long-ranged forces of the Born charges. A mode's diffusivity sums its couplings to the others by the heat flux, and we gave that sum's delta function a Gaussian's standard deviation of 1.1 meV, which is four spacings of the lower half of the modes. The modes have Bose–Einstein statistics, and the structure is frozen at every temperature. Anharmonicity, the long free paths of sound waves, any electrons' heat and a film's interfaces are left out.", "known_error": "It usually reads low, and it failed its check on films. For about 55 bulk oxide glasses at room temperature, it gave a median 0.8 of the measured value, and 0.65 to 1.1 for eight in ten. About a quarter of those were measured as diffusivities, which we multiplied by our own heat capacities. For 19 oxide and nitride films the median was 0.8 too, but that range was 0.5 to 1.6, and it predicted the changes between one laboratory's films no better than assuming none. In–Zn and In–Ga–Zn oxides read 0.45 to 0.75, and no oxide of Hf or Zr could be checked. Other temperatures are nearly unchecked, and the cold values can be much lower still, as Si₃N₄'s was at 100 K.", "numerical_tests": "In tests on three to fourteen oxide cells each, other k-points, a higher cutoff or HSE06 moved the value at 300 K by under 2%. Twice the atoms moved Al₂O₃'s by 2%, and SiO₂'s by −1 ± 8%. VASP's force constants, with our own sum, agreed within 3% in two cells.", "at_300_k_w_per_m_k": 0.801, "its_standard_error_over_the_cells": 0.02, "by_cell_at_300_k_w_per_m_k": {"1": 0.735, "2": 0.823, "3": 0.815, "4": 0.85, "5": 0.789, "6": 0.791}, "thermal_diffusivity_at_300_k_mm2_per_s": 0.326, "by_temperature_w_per_m_k": {"100 K": 0.43, "150 K": 0.574, "200 K": 0.677, "250 K": 0.749, "300 K": 0.801, "400 K": 0.864, "500 K": 0.9, "600 K": 0.921}}, "minimum_thermal_conductivity": {"method": "Cahill and Pohl's formula, for comparison, with the speeds of sound from Voigt's averages of VASP's r²SCAN+rVV10 elastic constants. For those a learned potential proposed how the ions follow a strain.", "known_error": "For about 75 oxides and nitrides, the value at 300 K was a median 1.0 times the measured one, and 0.7 to 1.6 for eight in ten. Such cells' Young's moduli average about a fifth under the measured ones, so the speeds are probably a tenth low.", "longitudinal_and_transverse_speeds_km_per_s": [5.32, 2.69], "at_300_k_w_per_m_k": 0.97, "at_high_temperature_w_per_m_k": 1.1}, "thermodynamics": {"method": "Our harmonic sums over the same r²SCAN+rVV10 modes of our DFT code, at constant volume.", "known_error": "They weren't checked against measurements. They leave out anharmonicity, expansion, the glass transition and the configurational entropy.", "heat_capacity_j_per_g_k": {"100 K": 0.16, "150 K": 0.239, "200 K": 0.302, "250 K": 0.35, "300 K": 0.385, "400 K": 0.431, "500 K": 0.456, "600 K": 0.472}, "vibrational_entropy_at_300_k_j_per_k_and_mole_of_atoms": 19.7, "zero_point_energy_mev_per_atom": 68.9}, "vibrations": {"method": "Our sums over the same harmonic r²SCAN+rVV10 modes and Allen–Feldman diffusivities of our DFT code, with the cells pooled. A participation ratio is 1 where all atoms share a mode's energy equally.", "known_error": "They weren't checked against measurements. In four cells of various glasses, VASP's wavenumbers agreed within about 5 cm⁻¹ (root mean square). So small a cell describes the lowest band poorly, and overstates a localised mode's participation ratio.", "columns": ["per cent of the modes", "their mean diffusivity in mm²/s", "per cent of the conductivity at 300 K", "their mean participation ratio at Γ", "per cent of the infrared intensity at Γ, by the Born charges of every cell"], "by_wavenumber_per_cm": {"0 to 50": [1.4, 0.963, 5.6, 0.14, 0.1], "50 to 100": [7.2, 0.532, 15.4, 0.25, 0.9], "100 to 150": [10.0, 0.448, 17.6, 0.3, 1.8], "150 to 200": [9.5, 0.394, 14.4, 0.37, 4.4], "200 to 250": [9.2, 0.322, 10.9, 0.38, 5.8], "250 to 300": [7.8, 0.246, 6.8, 0.38, 7.3], "300 to 350": [6.1, 0.213, 4.4, 0.32, 7.8], "350 to 400": [5.6, 0.194, 3.4, 0.29, 7.7], "400 to 450": [6.2, 0.216, 3.9, 0.28, 11.3], "450 to 500": [6.5, 0.266, 4.7, 0.29, 13.1], "500 to 550": [6.4, 0.27, 4.3, 0.28, 11.3], "550 to 600": [5.6, 0.256, 3.2, 0.26, 8.4], "600 to 650": [5.3, 0.219, 2.3, 0.22, 5.9], "650 to 700": [4.6, 0.195, 1.6, 0.18, 5.1], "700 to 750": [4.1, 0.132, 0.9, 0.13, 3.9], "750 to 800": [2.9, 0.094, 0.4, 0.07, 2.9], "800 to 850": [0.9, 0.049, 0.1, 0.04, 1.0], "850 to 900": [0.4, 0.014, 0.0, 0.02, 0.7], "900 to 950": [0.1, 0.008, 0.0, 0.02, 0.2], "950 to 1000": [0.1, 0.014, 0.0, 0.02, 0.2]}}, "dielectric_response": {"method": "Perturbation theory in r²SCAN+rVV10 by our DFT code, on a shifted 2×2×2 mesh, with the ions' part from the harmonic modes at Γ. One soft mode can dominate that part in a cell, so these are medians over every cell.", "known_error": "These weren't themselves checked against measurements. In 356 oxide cells both constants were a median 2% above those of a method in VASP, whose static constant erred by about 25% against measured oxides. That one was 1.6 to 1.8 times too high for five of nine films with much La or Zr, and only 0.4 to 0.6 of the four highest measured constants, those of Nb₂O₅, SrTa₂O₆, LaLuO₃ and a bismuth borate.", "electronic_dielectric_constant": 4.19, "static_dielectric_constant": 14.2, "mean_born_charges_e": {"Al": 2.98, "In": 3.35, "O": -2.07, "Sn": 4.05}}, "run_times": ["r²SCAN+rVV10 relaxation, perturbation theory with a field and Allen–Feldman sums in our DFT code, 6 runs (101 to 104 atoms): 679 to 825 s each on 16 vCPUs (AMD EPYC)."]}